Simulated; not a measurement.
{"formula": "Al2Se3", "space_group": "Cc", "property": "refractive index and optical absorption", "method": {"name": "r²SCAN+rVV10 by independent particles, moved to HSE06's gap, without excitons, local fields, phonons or spin–orbit coupling", "program": "dft", "known_error": "In our tests on 54 crystals with direct gaps over 1.2 eV, it missed the refractive index measured below the gap by 3% on average, while Abbe numbers were about a quarter too high, and absorption near the edge was often only half the measured."}, "notes": ["The onsets share the error of HSE06's gap. In our tests on 150 semiconductors to which it gave 1 to 4 eV, HSE06 missed the measured gap by 0.3 eV on average, and was up to about 1 eV too narrow in ionic ones.", "Coordinates of k are in the reciprocal axes of the conventional cell.", "The remaining notes are on the crystal's structure and ground state.", "A crystal with this formula and space group has been made, but this one began from another, predicted structure, and needn't have the same arrangement of atoms.", "The gap in r²SCAN+rVV10 is typically 20 to 30% too narrow, by our tests."], "caution": "The crystal's structure or ground state is in some doubt; see the notes after the results.", "structure": {"cell": {"a": 6.68, "b": 11.725, "c": 6.656, "beta": 108.64}, "sites": [["Al", "4a", 0, 0.0847, 0], ["Al", "4a", 0.0314, 0.2525, 0.5026], ["Se", "4a", 0.1352, 0.4152, 0.3644], ["Se", "4a", 0.1457, 0.2542, 0.8877], ["Se", "4a", 0.1586, 0.0792, 0.3837]], "relaxed_in": "r²SCAN+rVV10", "starting_structure": "a calculated one from the Alexandria database"}, "values": {"refractive_index_at_long_wavelengths": 2.37, "electronic_permittivity": 5.61, "refractive_index_at_589_nm": 2.49, "birefringence_at_long_wavelengths": 0.004, "birefringence_at_589_nm": 0.008, "abbe_number": 16, "onset_of_direct_absorption_at_1_per_μm_eV": 3.36, "onset_above_band_gap_eV": 0.39, "onset_of_direct_absorption_at_10_per_μm_eV": 3.92, "direct_absorption_at_589_nm_per_μm": 0, "efficiency_of_an_ideal_solar_cell_0.5_μm_thick_by_direct_absorption_percent": 2.0}, "ground_state": {"method": "r²SCAN+rVV10", "program": "dft", "energy_above_hull_meV_per_atom": 5, "magnetic_order": "none"}, "notes_on_the_results": {"notes": ["Every transition is moved up by 0.48 eV, which makes the least direct gap 2.97 eV, as in HSE06. That is also its band gap.", "The transition across r²SCAN+rVV10's least direct gap, at the zone-boundary point k = (0, 1, 0), is weak: its Kane energy 2|p|²/m is 0.04 eV, as a mean over polarisations. The first transition at that point whose mean Kane energy is 1 eV or more lies 1.82 eV higher.", "Direct absorption that is under 1 per μm, but can still matter in a thick piece, begins at the least direct gap of 2.97 eV.", "Some polarisation reaches 1 per μm at 3.23 eV, and at 3.54 eV all of them do, a spread of 0.31 eV. The first polarisation lies at 3° from c and the last at 29° from a, 83° apart.", "Up to 10 eV, the mean ε₂, smoothed by 0.1 eV, has a peak of 12 at 6.5 eV.", "Sunlight (AM1.5G) offers 2.0 mA/cm² above the band gap of 2.97 eV, of which a film 500 nm thick on a mirror, with no reflection at its front, absorbs 0.8. With only the radiative loss of a perfect absorber with that gap, a film's efficiency would be 2.0%.", "The remaining notes are on the crystal's structure and ground state.", "The crystal lies 5 meV per atom above another structure of this formula, one built by analogy with a form of GaCrSe₃, in space group Pnma."]}, "run_times": {"this_property": ["HSE06 single point with band energies (10 atoms, 36 k-points, bands at 2 k-points): 19 s on 16 vCPUs (AMD EPYC).", "r²SCAN+rVV10 single point with independent-particle optics (10 atoms, 80 k-points, 100 bands, k·p interpolation between the k-points): 62 s on 4 vCPUs (AMD EPYC).", "r²SCAN+rVV10 single point with independent-particle optics (10 atoms, 80 k-points, 1 k-point for the optics, 18 empty bands): 38 s on 4 vCPUs (AMD EPYC).", "Together these used 12 vCPU-minutes."]}}